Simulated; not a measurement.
{"formula": "B6O", "space_group": "R-3m", "property": "the elastic constants, and the bulk, shear and Young's moduli", "method": {"name": "small strains, starting from the crystal as relaxed in rVV10", "program": "VASP 6.6.1", "run_in": "rVV10", "as_run": ["VASP strained the relaxed crystal, in rVV10."], "in_general": "The cell is strained slightly along each independent direction, its atoms are relaxed, and the elastic constants are read from the stresses, in the ground state's own method and magnetic order. The moduli are Hill's means for a dense polycrystal at 0 K. They say how a perfect crystal gives at first, and nothing of when it yields or breaks. Our DFT code, VASP or ABINIT gives the forces and stresses, and our own scripts fit the constants to them. Outside our DFT code they also relax the atoms, and they correct VASP's stress for its cutoff."}, "notes": ["VASP strained the relaxed crystal, in rVV10."], "values": {"bulk_modulus_in_GPa": 227, "shear_modulus_in_GPa": 209, "Young's_modulus_in_GPa": 480}, "structure": {"cell": {"a": 5.399, "c": 12.293}, "sites": [["B", "18h", 0.1102, 0.8898, 0.3872], ["B", "18h", 0.1588, 0.8412, 0.1403], ["O", "6c", 0, 0, 0.1215]], "relaxed_in": "rVV10", "starting_structure": "a measured one from the Crystallography Open Database"}, "notes_on_the_results": {"notes": ["Elastic constants in GPa (atoms relaxed under strains of about 1%, x along a and y in the plane of a and b): C₁₁ = 584, C₁₂ = 117, C₁₃ = 50.1, C₃₃ = 462, C₄₄ = 179, C₁₄ = 23.1.", "A polycrystal, by Hill's mean: bulk modulus 227 GPa, shear modulus 209 GPa, Young's modulus 480 GPa, Poisson's ratio 0.15."]}, "run_times": {"this_calculation": ["The learned potential PET-OMat, finite-difference Hessian to precondition DFT's relaxation, 4 runs (14 atoms): 8 to 11 s each on 4 vCPUs (Intel Xeon), summing to 38 s.", "VASP, rVV10 relaxation in a fixed cell for the elastic constants, 4 runs (14 atoms, 243 k-points, 3 steps): 2.1 to 3.0 min each on 16 vCPUs, summing to 9.7 min.", "Together these used 2.6 vCPU-hours."]}}